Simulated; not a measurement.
{"series": "Capture at the levels of Mg_Si–N_O in α-quartz SiO₂", "what_changes": "the charge", "about": "These values are gathered from the members' own records, and the series may have further members that aren't given here. A pair of members is compared in the methods that have both. The methods disagree on it if two put it in opposite orders, each by more than any stated margin, and it's otherwise too close to tell if one is within that margin. Signs are counted likewise. A percentage is null where the mean size is within the margin. Agreement between methods doesn't show that they're right.", "quantities": [{"quantity": "the level above the valence band, in eV", "methods_and_checks": ["DFT, in supercells of 120 to 224 sites, with the screened hybrid HSE06, r²SCAN with 1/ε∞ of exact exchange (DD-r²SCAN), the middle-range hybrid HISS and plain r²SCAN. Each has its own band edges and its own curves, along the line between the two charges' minima. A small v is a vacancy. HSE06's levels passed their lab check, missing 55 measured ones, mostly in Si, Ge and GaN, by 0.13 eV on average (10% of the gap), while HISS's and r²SCAN's failed it. HSE06's differences within a host missed by 0.14 eV, nearly their own mean size, its only three in oxides were about 0.4 eV too shallow, and no gate oxide or silicon nitride was checked."], "members": [{"member": "(+2/+1)", "note": "Its own record has further notes. In Mg_Si–N_O(+2), Mg has left its site. In Mg_Si–N_O(+2), N has left its site. In Mg_Si–N_O(+1), Mg has left its site.", "HSE06": 1.98, "DD-r²SCAN": 3.52, "HISS": 2.57, "r²SCAN": 1.01}, {"member": "(-1/-2)", "note": "Its own record has further notes.", "HSE06": 4.72, "DD-r²SCAN": 6.63, "HISS": 5.51, "r²SCAN": 3.81}, {"member": "(-2/-3)", "note": "Its own record has further notes.", "HSE06": 5.55, "DD-r²SCAN": 7.61, "HISS": 6.45, "r²SCAN": 4.66}], "agreement": {"margin": 0.03, "all methods": {"on_each_member's_sign": {"disagree": 0}, "on_each_pair's_order": {"disagree": 0}}, "DD-r²SCAN against HSE06": {"on_each_member's_sign": {"disagree": 0}, "on_each_pair's_order": {"disagree": 0}, "mean_difference": 1.84, "mean_absolute_difference_as_percent_of_the_mean_size": 45.0, "mean_absolute_difference_in_changes_between_members_as_percent_of_their_mean_size": 14.6}, "HISS against HSE06": {"on_each_member's_sign": {"disagree": 0}, "on_each_pair's_order": {"disagree": 0}, "mean_difference": 0.76, "mean_absolute_difference_as_percent_of_the_mean_size": 18.6, "mean_absolute_difference_in_changes_between_members_as_percent_of_their_mean_size": 8.7}, "r²SCAN against HSE06": {"on_each_member's_sign": {"disagree": 0}, "on_each_pair's_order": {"disagree": 0}, "mean_difference": -0.923, "mean_absolute_difference_as_percent_of_the_mean_size": 22.6, "mean_absolute_difference_in_changes_between_members_as_percent_of_their_mean_size": 2.2}}}, {"quantity": "the mean of the two charges' relaxation energies, in eV", "methods_and_checks": ["DFT, in supercells of 120 to 224 sites, with the screened hybrid HSE06, r²SCAN with 1/ε∞ of exact exchange (DD-r²SCAN), the middle-range hybrid HISS and plain r²SCAN. Each has its own band edges and its own curves, along the line between the two charges' minima. A small v is a vacancy. These missed their lab check: 20 in HSE06, mostly in GaN, were too large by 0.17 eV on average (53% of their mean), as an offset and not a factor, though changes within a host were good to 28%."], "members": [{"member": "(+2/+1)", "note": "Its own record has further notes. In Mg_Si–N_O(+2), Mg has left its site. In Mg_Si–N_O(+2), N has left its site. In Mg_Si–N_O(+1), Mg has left its site. r²SCAN's rests on an extended curve.", "HSE06": 3.38, "DD-r²SCAN": 3.74, "HISS": 3.79}, {"member": "(-1/-2)", "note": "Its own record has further notes.", "HSE06": 1.53, "DD-r²SCAN": 1.61, "HISS": 1.61, "r²SCAN": 1.4}, {"member": "(-2/-3)", "note": "Its own record has further notes.", "HSE06": 2.37, "DD-r²SCAN": 2.77, "HISS": 2.61, "r²SCAN": 2.14}]}, {"quantity": "the classical barrier to capturing an electron, in eV, where the level is in the gap and the curves give one under 2.5", "methods_and_checks": ["DFT, in supercells of 120 to 224 sites, with the screened hybrid HSE06, r²SCAN with 1/ε∞ of exact exchange (DD-r²SCAN), the middle-range hybrid HISS and plain r²SCAN. Each has its own band edges and its own curves, along the line between the two charges' minima. A small v is a vacancy. These missed their lab check: half of 16 in HSE06 were 0.12 to 2.3 eV where the measured activation energy is under 0.09, so a high one doesn't show that the real capture is slow."], "members": [{"member": "(+2/+1)", "note": "Its own record has further notes. In Mg_Si–N_O(+2), Mg has left its site. In Mg_Si–N_O(+2), N has left its site. In Mg_Si–N_O(+1), Mg has left its site. HSE06's is 0.2 to 1.7, by where the extension begins. DD-r²SCAN's and HISS's rest on an extended curve. In HSE06 the range of the electron's barrier includes an extension from a point at which two orbitals seem to mix, which tends to be too high."}, {"member": "(-1/-2)", "note": "Its own record has further notes. HSE06's, DD-r²SCAN's, HISS's and r²SCAN's rest on an extended curve."}, {"member": "(-2/-3)", "note": "Its own record has further notes.", "DD-r²SCAN": 0.03, "HISS": 0.06}]}, {"quantity": "the classical barrier to capturing a hole, in eV, where the level is in the gap and the curves give one under 2.5", "methods_and_checks": ["DFT, in supercells of 120 to 224 sites, with the screened hybrid HSE06, r²SCAN with 1/ε∞ of exact exchange (DD-r²SCAN), the middle-range hybrid HISS and plain r²SCAN. Each has its own band edges and its own curves, along the line between the two charges' minima. A small v is a vacancy. These missed their lab check: half of 16 in HSE06 were 0.12 to 2.3 eV where the measured activation energy is under 0.09, so a high one doesn't show that the real capture is slow."], "members": [{"member": "(+2/+1)", "note": "Its own record has further notes. In Mg_Si–N_O(+2), Mg has left its site. In Mg_Si–N_O(+2), N has left its site. In Mg_Si–N_O(+1), Mg has left its site."}, {"member": "(-1/-2)", "note": "Its own record has further notes. HSE06's is over 2.5. r²SCAN's rests on an extended curve."}, {"member": "(-2/-3)", "note": "Its own record has further notes. HSE06's is not found, as too few points count. In HSE06 the carrier moves to other atoms on the way to the valence band, and the curves follow it."}]}]}